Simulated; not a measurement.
{"formula": "Sr2Fe(BO3)2", "space_group": "C2/m", "property": "band gap", "method": {"name": "HSE06, without phonons or spin–orbit coupling", "program": "dft", "known_error": "In our tests on 44 magnetic insulators of 3d metals, HSE06 missed the measured gap, mostly an edge of absorption, by 0.7 eV on average, and was usually too wide."}, "notes": ["Whether the gap is direct is judged in the zone of the magnetic cell, which is twice as large as the crystal's primitive cell and folds its bands.", "Excitations within a partly filled d shell can absorb light far below this gap.", "The remaining notes are on the crystal's structure and ground state.", "r²SCAN+U can choose the wrong magnetic order, or give one to a crystal that really has none."], "caution": "The crystal's structure or ground state is in some doubt; see the notes after the results.", "structure": {"cell": {"a": 9.216, "b": 5.114, "c": 6.188, "beta": 118.74}, "sites": [["Sr", "4i", 0.2085, 0, 0.69], ["Fe", "2a", 0, 0, 0], ["B", "4i", 0.4449, 0, 0.2406], ["O", "4i", 0.2786, 0, 0.161], ["O", "8j", 0.0319, 0.2678, 0.2785]], "relaxed_in": "r²SCAN+U (U = 2.5 eV on Fe)", "starting_structure": "a calculated one from the Alexandria database"}, "values": {"band_gap_eV": 3.69, "gap_type": "indirect", "least_direct_gap_eV": 3.83, "sizes_of_the_largest_moments_within_atomic_spheres_μB": {"Fe": 3.49}}, "ground_state": {"method": "r²SCAN+U", "program": "dft", "energy_above_hull_meV_per_atom": 0, "band_gap_eV": 3.04, "magnetic_order": "antiferromagnetic"}, "notes_on_the_results": {"notes": ["The remaining notes are on the crystal's structure and ground state.", "The lowest calculated mixture of competing phases rests on the fitted energy of Fe, with which that metal's compounds are usually off by 0.1 eV for each of its atoms, and seldom by over 0.3. Alloys and other metal-rich compounds of Fe are left out in r²SCAN+U, and one of them might lower the mixture."]}, "run_times": {"this_property": ["HSE06 single point with band energies (22 atoms, 24 k-points, bands at 6 k-points, spin-polarised): 2.4 min on 16 vCPUs (AMD EPYC)."]}}